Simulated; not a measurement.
{"formula": "Ba6SbS2Cl3", "space_group": "C2/m", "property": "electric field gradients and quadrupole couplings", "method": {"name": "r²SCAN+rVV10", "program": "dft", "known_error": "In our tests on 74 crystals, 83 quadrupole couplings of various elements lay typically 10% from the measured ones, and within 25% four times in five, though small ones can be far off."}, "notes": ["The gradients are for atoms at rest. Vzz is the tensor's principal value of largest size. A coupling is the size of eQVzz/h, for the isotope's tabulated quadrupole moment Q (Stone, IAEA, INDC(NDS)-0833, 2021). A site's number counts its element's sites in the structure's order.", "Spin–orbit coupling is left out, which can move the gradients at and beside Sb. In our tests it moved some heavy elements' by next to nothing, and Bi's in Bi₂Se₃ by over half."], "caution": "Some of these results are doubtful; see the notes after them.", "values": {"sites": {"Ba1": {"Vzz_1e21_V_per_m2": -4.18, "asymmetry": 0.42, "isotope": "137Ba", "quadrupole_coupling_size_MHz": 23.8, "highest_NQR_line_MHz": 12.3}, "Ba2": {"Vzz_1e21_V_per_m2": -4.33, "asymmetry": 0.7, "isotope": "137Ba", "quadrupole_coupling_size_MHz": 24.7, "highest_NQR_line_MHz": 13.3}, "Sb": {"Vzz_1e21_V_per_m2": 3.17, "asymmetry": 0.12, "isotope": "121Sb", "quadrupole_coupling_size_MHz": 41.7, "highest_NQR_line_MHz": 12.5}, "S": {"Vzz_1e21_V_per_m2": 1.28, "asymmetry": 0.03, "isotope": "33S", "quadrupole_coupling_size_MHz": 2.14, "highest_NQR_line_MHz": 1.07}, "Cl1": {"Vzz_1e21_V_per_m2": 1.77, "asymmetry": 0.5, "Vzz_axis": "along b", "isotope": "35Cl", "quadrupole_coupling_size_MHz": 3.49, "highest_NQR_line_MHz": 1.82}, "Cl2": {"Vzz_1e21_V_per_m2": -1.29, "asymmetry": 0.85, "Vzz_axis": "at 55° to its shortest bond (to Ba)", "isotope": "35Cl", "quadrupole_coupling_size_MHz": 2.55, "highest_NQR_line_MHz": 1.42}}}, "structure": {"cell": {"a": 7.998, "b": 13.857, "c": 7.838, "beta": 109.93}, "sites": [["Ba", "4i", 0.2682, 0, 0.7589], ["Ba", "8j", 0.245, 0.3256, 0.7595], ["Sb", "2a", 0, 0, 0], ["S", "4g", 0, 0.3332, 0], ["Cl", "2d", 0, 0.5, 0.5], ["Cl", "4h", 0, 0.1612, 0.5]], "relaxed_in": "r²SCAN+rVV10", "starting_structure": "a calculated one from the Alexandria database"}, "ground_state": {"method": "r²SCAN+rVV10", "program": "dft", "energy_above_hull_meV_per_atom": 38, "magnetic_order": "none"}, "notes_on_the_results": {"notes": ["By Löwdin's projections, Cl1's p orbital along the axis of Vzz holds 1.80 electrons, and the two across it 1.82 each on average; Cl2's p orbital along the axis of Vzz holds 1.82 electrons, and the two across it 1.81 each on average. These counts move charge from anions to cations, so they compare only between sites with like neighbours, and to about 0.03 electron. In our tests an imbalance of under 0.2 electron followed the gradient poorly.", "At Ba1, Ba2, Sb and S, a coarser mesh of k-points may change the gradient by up to a quarter, or by 0.04 × 10²¹ V/m² where it is small.", "Where the asymmetry is near 1, Vzz's sign and axis say little."]}, "run_times": {"this_property": ["r²SCAN+rVV10 single point with electric field gradients, 2 runs (12 atoms): 20 s (240 k-points) and 89 s (8×8×8 k-mesh) on 16 vCPUs (Intel Xeon).", "r²SCAN+rVV10 single point (12 atoms, 240 k-points): 39 s on 16 vCPUs (Intel Xeon).", "Together these used 39 vCPU-minutes."]}}